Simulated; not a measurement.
{"formula": "CaMgBi2", "space_group": "I4/mmm", "property": "Bader charges", "method": {"name": "r²SCAN+rVV10, with Bader's analysis of the density", "program": "our DFT code", "known_error": "In our tests on over 100 crystals, our DFT code's and VASP's mean charges of an element differed by 0.01 e in the median, and by about 0.3 e at most, in perchlorates, where our DFT code's match a calculation with all the electrons."}, "notes": ["Sites are numbered by element in the order of the structure's list, and are given only where an element's atoms differ by 0.05 e or more.", "A Bader charge is not an oxidation state: in a salt it's usually smaller, and in an alloy it also counts how the atoms share the space.", "Our own script averages the atoms' charges, and gives any maximum of the density on a bond between two like atoms of a non-metal or metalloid to those atoms.", "Electrons between the atoms, as in an electride, count as an atom's unless the density has a maximum there.", "The values leave out spin–orbit coupling."], "structure": {"cell": {"a": 4.533, "c": 22.905}, "sites": [["Ca", "4e", 0, 0, 0.1098], ["Mg", "4d", 0, 0.5, 0.25], ["Bi", "4c", 0, 0.5, 0], ["Bi", "4e", 0, 0, 0.3337]], "relaxed_in": "r²SCAN+rVV10", "starting_structure": "a calculated one from the Alexandria database"}, "values": {"mean_charges_e": {"Ca": 1.41, "Mg": 1.49, "Bi": -1.45}, "charges_of_unlike_sites_e": {"Bi1": -0.64, "Bi2": -2.25}, "mean_basin_volumes_Å3": {"Ca": 16.0, "Mg": 7.9, "Bi": 46.9}}, "ground_state": {"method": "r²SCAN+rVV10", "program": "our DFT code", "energy_above_hull_meV_per_atom": 37, "magnetic_order": "none"}, "run_times": {"this_property": ["Our DFT code, r²SCAN+rVV10 single point with Bader charges (8 atoms, 512 k-points): 38 s on 4 vCPUs (Intel Xeon)."]}}